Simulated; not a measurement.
{"formula": "Sr3WN4", "space_group": "Pmn2_1", "property": "point defect", "of": {"defect": "interstitial W"}, "method": {"name": "HSE06 supercell at one k-point, with the atoms held where r²SCAN left them after a search in PBEsol, and corrected for its size", "program": "VASP 6.6.1, with our DFT code for the band gap and the permittivities, and pydefect 0.10.1 for the correction"}, "notes": ["Charges from +6 to −2 were calculated, in a supercell of 64 atoms whose images lie 11.4 Å apart. There, at one mean-value k-point, away from Γ, VASP relaxed 24 defect structures with PBEsol, and then, with r²SCAN, the best at each charge that the defect held. A relaxation stops, often at its first step in the second functional, once it is predicted to gain under 4 meV more in the first or 8 meV in the second, and that gain is counted. One that runs out of steps may have up to 50 meV left. The size correction (after Kumagai and Oba) uses a static permittivity of 8.9 to 11.7 by axis.", "VASP then ran HSE06 on six of the defect's structures and on the perfect cell, with the atoms held. Those are the states that were stable in r²SCAN or might become so, with any other spin that lay lowest in PBEsol but that neither of the two could hold, and the hybrid hasn't tested any other charge. The valence-band top is the perfect cell's highest level, moved by r²SCAN's step from its k-point to the true top, and the gap of 3.1 eV is HSE06's by our DFT code. These values leave out spin–orbit coupling, which hardly changes the ground state's gap.", "Each charge's spin was chosen at a k-point that splits degenerate levels, and in PBEsol unless another came close there, so a higher one may be the true one. Only its likeliest places were calculated, so a lower one may have been missed. Only the nearest neighbours are listed, so longer bonds may be left out.", "The remaining notes are on the crystal's structure and ground state.", "The gap in r²SCAN is typically 20 to 30% too narrow, by our tests."], "caution": "Some of these results are doubtful; see the notes after them.", "values": {"host_band_gap_eV": 3.13, "stable_charges": [4, 2, 1, 0], "further_charges_may_be_stable": true, "transition_levels": [{"charges": "+4/+2", "above_valence_band_eV": 0.79, "below_conduction_band_eV": 2.34}, {"charges": "+2/+1", "above_valence_band_eV": 1.88, "below_conduction_band_eV": 1.25}, {"charges": "+1/0", "above_valence_band_eV": 2.42, "below_conduction_band_eV": 0.71}]}, "structure": {"cell": {"a": 7.922, "b": 6.885, "c": 5.69}, "sites": [["Sr", "2a", 0, 0.1437, 0], ["Sr", "4b", 0.2433, 0.3255, 0.4989], ["W", "2a", 0, 0.821, 0.4662], ["N", "2a", 0, 0.0878, 0.5459], ["N", "2a", 0, 0.8161, 0.142], ["N", "4b", 0.2023, 0.692, 0.5525]], "relaxed_in": "r²SCAN", "starting_structure": "a calculated one from the Open Quantum Materials Database"}, "ground_state": {"method": "r²SCAN", "program": "our DFT code", "energy_above_hull_meV_per_atom": 49, "magnetic_order": "none"}, "notes_on_the_results": {"notes": ["As the Fermi level rises through the gap, the defect's charge goes from +4 to +2, then +1, then 0. (+4/+2) lies 0.79 eV above the valence-band top and 2.34 eV below the conduction-band bottom. It takes more than one electron at once, but there the charge +3 lies 0.10 eV higher, so near that a negative U isn't shown. (+2/+1) lies 1.88 eV above the valence-band top and 1.25 eV below the conduction-band bottom. (+1/0) lies 2.42 eV above the valence-band top and 0.71 eV below the conduction-band bottom. No negative state was found to be stable in the gap.", "Counting from the valence-band top, the study from r²SCAN's energies, in the same gap, has (+4/+2) at 0.84 eV; (+2/+1) at 1.85 eV; (+1/0) at 2.37 eV.", "At a charge of +4, it has 5 N at 1.88 to 2.29 Å, and 2 Sr atoms have moved 0.8 Å away from it. At a charge of +2, it has 4 N at 1.91 to 2.00 Å, and one Sr atom has moved 1.3 Å away from it. At a charge of +1, with one unpaired electron and 68% of the atoms' spin on one W, it has 4 N at 1.95 to 2.10 Å, and one Sr atom has moved 1.3 Å away from it. At a charge of 0, it has 4 N at 1.96 to 2.14 Å, and one Sr atom has moved 1.3 Å away from it.", "At a charge of +6 at least one starting structure didn't settle, or rearranged the whole cell, and is left out. Where W has a partly filled d or f shell, its levels are less sure, since its structures and spins come from semilocal functionals, and a hybrid too can misplace such a shell.", "HSE06 often makes so wide a gap too narrow, by a few tenths of an eV or, in the widest, by over 2 eV, so levels may lie further from one edge or both than is given, and one just inside the true gap may be missed.", "The remaining notes are on the crystal's structure and ground state.", "The crystal lies 49 meV per atom above another structure of this formula, one built by analogy with a form of Sr₃MoN₄, in space group C2/c."], "on_the_method": {"known_error": "This sort of defect wasn't checked systematically, but donors' levels deeper than 0.1 eV were 0.3 eV from measured ones on average, and anion vacancies' 0.5 eV."}}, "run_times": {"this_property": ["Our DFT code, r²SCAN single point (16 atoms, 36 k-points): 10 s on 4 vCPUs (AMD EPYC).", "Our DFT code, HSE06 single point with band energies (16 atoms, 36 k-points, bands at 1 k-point): 65 s on 16 vCPUs (AMD EPYC).", "Our DFT code, r²SCAN single point with band energies (16 atoms, 90 k-points, bands at 4 k-points): 20 s on 4 vCPUs (AMD EPYC).", "Our DFT code, r²SCAN DFPT Γ-point phonons, permittivity and Born charges with their ground state (16 atoms, 48 k-points, further k-points of its own for the field's response): 57 s on 16 vCPUs (AMD EPYC).", "pydefect, finite-size charge corrections, 37 runs: 2 to 3 s each on 4 vCPUs (AMD EPYC), summing to 92 s.", "Its runs, timed or not, include those on the perfect crystal, and the semilocal search for the defect's structures."]}}